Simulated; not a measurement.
{"property": "hyperfine couplings of a paramagnetic defect, as ESR and ENDOR would see them", "host": "zinc-blende GaAs", "formula": "GaAs", "defect": "Si on a site of As next to Si on a site of As", "symbol": "Si_As–Si_As", "charge": -1, "spin_S": "1/2", "method": "Every coupling is calculated by DFT, and not measured, in the plane-wave PAW program VASP 6.6.1 (a patched build), with the tensors as in Szász, Hornos, Marsman and Gali (Phys. Rev. B 88, 075202). Each is under its method's name: the screened hybrid HSE06; DD-PBE0, an unscreened hybrid with a share of 1/ε∞ = 0.086 of exact exchange (with ε∞ from r²SCAN in our DFT code); the meta-GGA r²SCAN; or the GGA PBEsol. With less exact exchange a trapped carrier tends to spread further. The cell has 216 sites, on r²SCAN's lattice from our DFT code, with one mean-value k-point, a cutoff of 280 eV and the PAW files As_GW, Ga_GW and Si_GW. The starting structure and the spin came from an earlier search over sites, shapes and spins, in r²SCAN and HSE06 in our DFT code. HSE06 relaxed it at that spin, aiming at forces under 0.05 eV/Å. Each method was then made self-consistent at that one structure and spin, from HSE06's orbitals. To show the one k-point's error, which is probably smaller in the hybrids, PBEsol was also run on a 2×2×2 Monkhorst–Pack mesh. It leaves out the frozen core's polarisation at As, Ga and Si. No quadrupole coupling is given for Ga, as the field gradient there depends too much on the PAW file or on spin–orbit coupling. The calculation is scalar-relativistic, with no spin–orbit coupling, and so has no g shift and no orbital term. It has no vibrations either. Nuclear spins, moments and abundances are from EasySpin's table, after Stone (IAEA INDC(NDS)-0658 and 0650).", "lab_check": "For nuclei other than transition-metal guests' own, the method passed its check against 73 measured couplings of 45 centres: HSE06's median error in a coupling's size was 7%, with 65 within 30%. DD-PBE0's was 7%, r²SCAN's 10% and PBEsol's 19%. HSE06's median error in 16 measured quadrupole couplings' sizes was 8%, and 58 of 71 centres had the point group of their source's model. Signs weren't checked, and many of the measured values were read from abstracts or from others' tables. Another 8 measured centres have no finished calculation.", "known_error": "In tests in HSE06 on a few centres, the largest coupling of the atom with the most spin changed by up to 7% in a cell twice as large (5 centres, in SiC, AlN, Si₃N₄ and HfO₂), by up to 3% with a higher cutoff and finer grids (9 centres), and by under 1% when relaxed further (10). In the first two of those tests, weaker couplings changed by up to 11% and 6%. All of those were at the Γ point. For five more centres in smaller cells of InGaZnO₄, In₂O₃ and ZnO, three of them at a mean-value point, the higher cutoff and finer grids changed none by over 4%. In narrower gaps the spin reaches further, and the errors are larger: for Se⁺ in Si, in PBEsol, 512 sites on a mesh changed the nearest Si's coupling by about 20%, and a weaker one by over a factor of two. Each PAW file was tested on a few small radicals or free ions, against all-electron X2C in PySCF in the same functional, with the coupling's operator by our own code. Each isotope below has VASP's error in a for the worst test with s-like spin, and for the worst with pure p or d spin, whose a comes from polarisation alone, where there was such a test. Those errors are percentages of the all-electron HSE06 value, and a positive one lies on the side away from zero. With p or d spin, much of r²SCAN's and PBEsol's difference from HSE06 in a is this error in the core's treatment, so b and the atoms' spins compare the functionals more fairly. The field gradients weren't tested in that way. Quadrupole couplings of B, Zn, Ga, Ge and In may be somewhat off. Searching 61 defects again, with three times the random moves, found a lower state at 7 of their 183 stable charges (4%).", "definitions": "Couplings are for H = S·A·I, with the state's whole spin S, and include the sign of the isotope's magnetic moment. The isotropic part a is the contact term. The axial part b is half of the dipolar principal value of largest size, so an axial tensor has a + 2b along its axis and a − b across it. At g = 2, 28.0 MHz splits a line by 1 mT. Vzz is the electric field gradient's principal value of largest size, and η is |Vxx − Vyy|/|Vzz|. In the methods other than HSE06, b and Vzz are from the principal values whose axes lie nearest to HSE06's. An atom's spin is the net spin, in electrons, of all the space that is nearer to it than to any other atom, so a vacancy's is shared among its neighbours. The parts by angular momentum are those within its PAW sphere, which misses much of a diffuse orbital and can take in some of a neighbour's. Places are in Å from the defect's middle. They and the axes are in the Cartesian frame of the primitive cell below. A small v is a vacancy.", "notes": ["In HSE06 16% of the net spin lies on the half of the cell's atoms that are furthest from the defect and from its main spins, so its couplings probably depend on the cell's size.", "In PBEsol on the mesh a level is partly filled, or a filled one lies above an empty one, so there the state isn't a gapped ground state at this spin."], "structure_in_HSE06": {"in_words": "One Si lies on a 4-fold site of As, with 4 Ga at 2.38 to 2.44 Å. One Si lies on a 4-fold site of As, with 4 Ga at 2.38 to 2.43 Å. Those two atoms are 3.93 Å apart.", "atoms_as_element_x_y_z_spin": ["Si 0.00 1.39 1.39 0.15", "Si 0.00 -1.39 -1.39 0.15", "Ga 1.36 -0.02 -2.78 0.00", "Ga 1.36 2.78 0.02 0.00", "Ga 1.36 0.02 2.78 0.00", "Ga 1.36 -2.78 -0.02 0.00", "Ga -1.43 2.76 2.77 0.04", "Ga -1.43 -2.77 -2.76 0.04", "Ga -1.43 -0.01 0.00 0.09"]}, "spin_on_all_atoms_by_element": {"HSE06": {"As": 0.46, "Ga": 0.24, "Si": 0.29}, "DD-PBE0": {"As": 0.53, "Ga": 0.24, "Si": 0.23}, "r²SCAN": {"As": 0.53, "Ga": 0.23, "Si": 0.24}, "PBEsol": {"As": 0.57, "Ga": 0.24, "Si": 0.19}, "PBEsol on the mesh": {"As": 0.59, "Ga": 0.24, "Si": 0.17}}, "isotopes": {"²⁹Si": {"I": "1/2", "γ/2π_MHz/T": -8.465, "natural_abundance_percent": 4.6832, "tests_on_radicals": {"with s-like spin": {"all_electron_a_in_HSE06_MHz": -416, "VASP's_error_percent": {"HSE06": 1, "r²SCAN": -5, "PBEsol": 2}}, "with pure p spin": {"all_electron_a_in_HSE06_MHz": -145, "VASP's_error_percent": {"HSE06": 3, "r²SCAN": -15, "PBEsol": 8}}, "VASP's_error_in_b_in_HSE06_percent": -1}}, "⁶⁹Ga": {"I": "3/2", "γ/2π_MHz/T": 10.248, "Q_barn": 0.171, "natural_abundance_percent": 60.108, "tests_on_radicals": {"with s-like spin": {"all_electron_a_in_HSE06_MHz": 1783, "VASP's_error_percent": {"HSE06": 1, "r²SCAN": -4, "PBEsol": 1}}, "with pure p spin": {"all_electron_a_in_HSE06_MHz": -310, "VASP's_error_percent": {"HSE06": 6, "r²SCAN": 39, "PBEsol": 2}}, "VASP's_error_in_b_in_HSE06_percent": 3}}, "⁷⁵As": {"I": "3/2", "γ/2π_MHz/T": 7.315, "Q_barn": 0.314, "natural_abundance_percent": 100.0, "tests_on_radicals": {"with s-like spin": {"all_electron_a_in_HSE06_MHz": 1127, "VASP's_error_percent": {"HSE06": 2, "r²SCAN": -3, "PBEsol": 3}}, "with pure p spin": {"all_electron_a_in_HSE06_MHz": -25.0, "VASP's_error_percent": {"HSE06": 43, "r²SCAN": 218, "PBEsol": -30}}, "VASP's_error_in_b_in_HSE06_percent": 1}}}, "about_the_shells": "No symmetry was imposed on the runs. The approximate point group has those of the crystal's operations that keep the nearby atoms within 0.07 Å (0.2 Å in a flexible network, if its bonds match), and the main spins and their couplings within 15%, in HSE06 or on a mesh if one was run. Spins and tensors are averaged over it, since the supercell and its k-point often have less symmetry than the defect. Where they split like nuclei by more than that, the group found is too low. A shell is the nuclei of one element that lie about as far from the defect's middle and whose principal values match within about 5% of the largest, by symmetry or by chance. Its values are their mean, and its place, neighbours and axis are those of one of them. Only the defect's own atoms, those with the most spin and the most strongly coupled are given, and none that lies nearly as close to the defect's image in the next cell. The values are for one frozen structure, whose spin can be gathered on fewer atoms than ESR finds. A real centre that hops or tunnels between like distortions shows their average, and one on another of the host's sites may differ.", "approximate_point_group": "C2v", "shells": [{"nucleus": "²⁹Si", "count": 2, "role": "the defect's own and the one with the most spin in HSE06", "place_Å": "0.00 1.39 1.39", "neighbours": "4 Ga at 2.38 to 2.44 Å", "spin_on_each_atom": {"HSE06": 0.147, "DD-PBE0": 0.118, "r²SCAN": 0.123, "PBEsol": 0.096, "PBEsol on the mesh": 0.085}, "spin_in_its_sphere_in_HSE06": {"s": 0.002, "p": 0.064, "d": 0.002}, "isotropic_a_MHz": {"HSE06": -8.71, "DD-PBE0": -8.02, "r²SCAN": -19.7, "PBEsol": -12.1, "PBEsol on the mesh": -10.6}, "axial_b_MHz": {"HSE06": -20.7, "DD-PBE0": -16.4, "r²SCAN": -17.2, "PBEsol": -13.1}, "principal_values_in_HSE06_MHz": [-50.1, 12.6, 11.3], "axis_of_b_in_HSE06": "0.18 0.69 0.69"}, {"nucleus": "⁶⁹Ga", "count": 1, "place_Å": "-1.43 -0.01 0.00", "from_the_nearest_atom_with_the_most_spin_Å": 2.43, "neighbours": "2 Si at 2.43 to 2.44 Å and 2 As at 2.46 Å", "spin_on_each_atom": {"HSE06": 0.09, "DD-PBE0": 0.069, "r²SCAN": 0.071, "PBEsol": 0.057, "PBEsol on the mesh": 0.049}, "spin_in_its_sphere_in_HSE06": {"s": -0.006, "p": 0.089, "d": 0.014}, "isotropic_a_MHz": {"HSE06": -123, "DD-PBE0": -75.6, "r²SCAN": -80.0, "PBEsol": -35.9, "PBEsol on the mesh": -28.0}, "axial_b_MHz": {"HSE06": 37.0, "DD-PBE0": 27.8, "r²SCAN": 29.9, "PBEsol": 22.0, "PBEsol on the mesh": 17.7}, "principal_values_in_HSE06_MHz": [-161, -160, -49.4], "axis_of_b_in_HSE06": "0.00 0.71 0.71"}, {"nucleus": "⁶⁹Ga", "count": 2, "place_Å": "-1.43 -2.77 -2.76", "from_the_nearest_atom_with_the_most_spin_Å": 2.41, "neighbours": "1 Si at 2.41 Å and 3 As at 2.46 to 2.49 Å", "spin_on_each_atom": {"HSE06": 0.042, "DD-PBE0": 0.035, "r²SCAN": 0.035, "PBEsol": 0.031, "PBEsol on the mesh": 0.027}, "spin_in_its_sphere_in_HSE06": {"s": 0.004, "p": 0.034, "d": 0.007}, "isotropic_a_MHz": {"HSE06": 53.4, "DD-PBE0": 46.7, "r²SCAN": 49.9, "PBEsol": 50.5, "PBEsol on the mesh": 43.8}, "axial_b_MHz": {"HSE06": 15.8, "DD-PBE0": 12.5, "r²SCAN": 13.2, "PBEsol": 10.2, "PBEsol on the mesh": 8.74}, "principal_values_in_HSE06_MHz": [85.0, 38.7, 36.5], "axis_of_b_in_HSE06": "0.56 0.59 0.59"}, {"nucleus": "⁷⁵As", "count": 2, "place_Å": "-0.03 -4.22 -4.22", "from_the_nearest_atom_with_the_most_spin_Å": 4.01, "neighbours": "4 Ga at 2.45 to 2.49 Å", "spin_on_each_atom": {"HSE06": 0.049, "DD-PBE0": 0.043, "r²SCAN": 0.045, "PBEsol": 0.039, "PBEsol on the mesh": 0.029}, "spin_in_its_sphere_in_HSE06": {"s": 0.001, "p": 0.029}, "isotropic_a_MHz": {"HSE06": 19.8, "DD-PBE0": 13.8, "r²SCAN": 25.0, "PBEsol": 15.3, "PBEsol on the mesh": 13.7}, "axial_b_MHz": {"HSE06": 19.7, "PBEsol": 15.4, "PBEsol on the mesh": 10.9}, "principal_values_in_HSE06_MHz": [59.1, 0.72, -0.36], "axis_of_b_in_HSE06": "-0.24 0.69 0.69", "quadrupole_coupling_eQVzz/h_MHz": {"HSE06": 15.6, "DD-PBE0": 13.5, "r²SCAN": 13.8, "PBEsol": 11.7, "PBEsol on the mesh": 11.5}, "η_in_HSE06": 0.56}, {"nucleus": "⁶⁹Ga", "count": 4, "place_Å": "1.36 2.78 0.02", "from_the_nearest_atom_with_the_most_spin_Å": 2.38, "neighbours": "1 Si at 2.38 Å and 3 As at 2.46 to 2.48 Å", "spin_on_each_atom": {"HSE06": -0.001, "DD-PBE0": 0.001, "r²SCAN": -0.001, "PBEsol": 0.002, "PBEsol on the mesh": 0.003}, "spin_in_its_sphere_in_HSE06": {"s": -0.002, "p": -0.003, "d": 0.004}, "isotropic_a_MHz": {"HSE06": -28.8, "DD-PBE0": -21.7, "r²SCAN": -22.3, "PBEsol": -16.7, "PBEsol on the mesh": -14.2}, "axial_b_MHz": {"HSE06": -0.56, "DD-PBE0": -0.55, "r²SCAN": -0.77, "PBEsol": -0.54, "PBEsol on the mesh": -0.53}, "principal_values_in_HSE06_MHz": [-29.9, -28.5, -28.0], "axis_of_b_in_HSE06": "-0.41 -0.47 0.78"}, {"nucleus": "⁷⁵As", "count": 2, "caution": "Some of these results are doubtful; see the notes after them.", "place_Å": "-2.87 -1.42 1.42", "from_the_nearest_atom_with_the_most_spin_Å": 4.01, "neighbours": "4 Ga at 2.45 to 2.46 Å", "spin_on_each_atom": {"HSE06": 0.011, "DD-PBE0": 0.012, "r²SCAN": 0.011, "PBEsol": 0.013, "PBEsol on the mesh": 0.015}, "spin_in_its_sphere_in_HSE06": {"p": 0.006, "d": 0.001}, "isotropic_a_MHz": {"HSE06": -10.6, "DD-PBE0": -7.3, "r²SCAN": -1.88, "PBEsol": -3.99, "PBEsol on the mesh": -3.32}, "axial_b_MHz": {"HSE06": 6.57, "DD-PBE0": 6.37, "r²SCAN": 6.37, "PBEsol": 5.95, "PBEsol on the mesh": 3.78}, "principal_values_in_HSE06_MHz": [-18.7, -15.7, 2.51], "axis_of_b_in_HSE06": "0.00 0.71 0.71", "quadrupole_coupling_eQVzz/h_MHz": {"HSE06": -23.8, "DD-PBE0": -23.8, "r²SCAN": -24.0, "PBEsol": -22.9, "PBEsol on the mesh": -23.9}, "η_in_HSE06": 0.38, "notes_on_the_results": {"caution": ["Between the one k-point and the mesh, PBEsol differs by over a third in this shell's largest hyperfine coupling, so every method is rough there."]}}, {"nucleus": "⁷⁵As", "count": 2, "place_Å": "-0.02 -7.08 -7.08", "from_the_nearest_atom_with_the_most_spin_Å": 8.05, "neighbours": "4 Ga at 2.45 to 2.46 Å", "spin_on_each_atom": {"HSE06": 0.019, "DD-PBE0": 0.019, "r²SCAN": 0.02, "PBEsol": 0.019, "PBEsol on the mesh": 0.012}, "spin_in_its_sphere_in_HSE06": {"p": 0.012}, "isotropic_a_MHz": {"HSE06": 1.61, "DD-PBE0": 0.11, "r²SCAN": 5.53, "PBEsol": 1.46, "PBEsol on the mesh": 2.79}, "axial_b_MHz": {"PBEsol": 7.99, "PBEsol on the mesh": 4.63}, "principal_values_in_HSE06_MHz": [18.2, -6.81, -6.55], "axis_of_b_in_HSE06": "-0.10 0.70 0.70", "quadrupole_coupling_eQVzz/h_MHz": {"HSE06": 8.83, "DD-PBE0": 7.8, "r²SCAN": 7.92, "PBEsol": 6.47, "PBEsol on the mesh": 5.56}, "η_in_HSE06": 0.22}, {"nucleus": "⁷⁵As", "count": 4, "place_Å": "2.81 -1.40 -4.24", "from_the_nearest_atom_with_the_most_spin_Å": 4.01, "neighbours": "4 Ga at 2.44 to 2.48 Å", "spin_on_each_atom": {"HSE06": 0.015, "DD-PBE0": 0.015, "r²SCAN": 0.015, "PBEsol": 0.015, "PBEsol on the mesh": 0.014}, "spin_in_its_sphere_in_HSE06": {"p": 0.009}, "isotropic_a_MHz": {"HSE06": 3.5, "DD-PBE0": 1.91, "r²SCAN": 5.23, "PBEsol": 2.67, "PBEsol on the mesh": 2.5}, "axial_b_MHz": {"HSE06": 6.43, "DD-PBE0": 6.37, "r²SCAN": 6.45, "PBEsol": 6.02, "PBEsol on the mesh": 5.02}, "principal_values_in_HSE06_MHz": [16.4, -3.02, -2.83], "axis_of_b_in_HSE06": "-0.41 0.59 0.69", "quadrupole_coupling_eQVzz/h_MHz": {"HSE06": -12.0, "DD-PBE0": -12.4, "r²SCAN": -12.6, "PBEsol": -12.6}, "η_in_HSE06": 0.34}], "agreement_between_methods": {"about": "Each is against HSE06. The overlap is 1 − Σ|s − s′|/Σ(|s| + |s′|) over all atoms, and is 1 where their spins are the same. The counts and the mean are over the shells above that have a principal value of 5 MHz or more in HSE06, and the mean is of the changes' sizes, in the principal value whose axis lies nearest to that of HSE06's largest.", "DD-PBE0": {"overlap_of_the_atoms'_spins": 0.9, "shells_with_the_same_sign_of_a": "8 of 8", "same_strongest_shell": true, "mean_change_in_the_largest_principal_value_percent": 19}, "r²SCAN": {"overlap_of_the_atoms'_spins": 0.91, "shells_with_the_same_sign_of_a": "8 of 8", "same_strongest_shell": true, "mean_change_in_the_largest_principal_value_percent": 19}, "PBEsol": {"overlap_of_the_atoms'_spins": 0.82, "shells_with_the_same_sign_of_a": "8 of 8", "same_strongest_shell": false, "mean_change_in_the_largest_principal_value_percent": 28}}, "host_crystal": {"space_group": "F-43m", "primitive_cell_Å": ["2.8340 -2.8341 0.0000", "-2.8340 0.0000 -2.8340", "2.8340 2.8341 0.0000"], "supercell_matrix": [[3, 6, 3], [3, 0, 3], [3, 0, -3]], "nearest_image_Å": 17}, "run_times": ["a rough start in PBEsol or PBEsol+U, an HSE06 relaxation, and the couplings in HSE06 and then in the three other methods, and in PBEsol on a mesh, in VASP (216 atoms): 8,276 s on 32 vCPUs (AMD EPYC)."]}